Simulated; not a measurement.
{"formula": "ZrPt2Si2", "space_group": "P4/nmm", "property": "relaxed structure and formation energy", "method": {"name": "r²SCAN", "program": "dft", "known_error": "On alloys and other crystals with few anions or none in our tests, it missed measured formation enthalpies by 0.05 eV per atom and volumes by 1.5% on average. Its competing phases and elements may have used any of our builds. Put on one zero, their energies agreed within 0.13 meV per atom in nine of ten, but about one magnetic run in fifty ended in another state."}, "notes": ["A learned potential took the relaxation's first steps, and DFT finished it. No distortion of lower symmetry was looked for, except any that an order of spins or orbitals brings, so the crystal may be unstable against one.", "The values with spin–orbit coupling rest on a further run, with no atom moved. All the others leave it out.", "The hull is built from a list of measured and predicted phases of these elements, in the same method. Most of those were relaxed by a learned potential and then loosely by DFT, which in a few left the potential's cell as it was.", "In our tests the cohesive energies of 22 transition metals missed by 0.4 eV per atom on average, and a compound carries its elements' errors in proportion.", "The states at the Fermi level are averaged over about 0.1 eV.", "A label such as Pt1 counts that element's sites, in the structure's order.", "The formation energy is relative to ω-Zr (lower in r²SCAN than its usual form), fcc Pt and diamond Si."], "values": {"formation_energy_eV_per_atom": -0.966, "energy_above_hull_meV_per_atom": 52, "cohesive_energy_eV_per_atom": 6.24, "band_gap_eV": 0.0, "states_at_fermi_level_per_eV_per_atom": 0.4, "unenhanced_sommerfeld_coefficient_mJ_per_K2_per_mol_of_atoms": 0.94, "density_g_per_cm3": 11.06, "volume_Å3_per_atom": 16.14, "magnetic_order": "none", "formation_energy_with_spin_orbit_eV_per_atom": -0.957, "band_gap_with_spin_orbit_eV": 0.0, "states_at_fermi_level_with_spin_orbit_per_eV_per_atom": 0.42, "dimensions_of_bonding": 3, "is_polar": false, "nearest_neighbours_Å": {"Pt–Si": 2.34, "Zr–Si": 2.91}, "neighbours": {"Zr": "8 Si (4 at 2.91 and 4 at 3.48 Å) and 8 Pt at 3.11 Å", "Pt1": "4 Si at 2.47 Å, 4 Pt at 2.76 Å and 4 Zr at 3.11 Å [cuboctahedron]", "Pt2": "5 Si (1 at 2.34 and 4 at 2.43 Å) and 4 Zr at 3.11 Å", "Si1": "4 Pt at 2.43 Å, 4 Si at 2.76 Å and 4 Zr at 3.48 Å", "Si2": "5 Pt (1 at 2.34 and 4 at 2.47 Å) and 4 Zr at 2.91 Å"}, "shortest_distances_of_other_pairs_Å": {"Zr–Zr": 3.9}, "lowest_mixture_of_other_formulas": [{"formula": "ZrPtSi", "space_group": "Pnma", "share_of_atoms": 0.6, "formation_energy_eV_per_atom": -1.236, "structure_is_from": "the Materials Project"}, {"formula": "PtSi", "space_group": "Pnma", "share_of_atoms": 0.4, "formation_energy_eV_per_atom": -0.69, "structure_is_from": "the Materials Project"}], "energy_above_that_mixture_meV_per_atom": 52}, "structure": {"origin_choice": 2, "cell": {"a": 3.904, "c": 10.592}, "sites": [["Zr", "2c", 0.25, 0.25, 0.2283], ["Pt", "2a", 0.75, 0.25, 0], ["Pt", "2c", 0.25, 0.25, 0.6368], ["Si", "2b", 0.75, 0.25, 0.5], ["Si", "2c", 0.25, 0.25, 0.8577]], "relaxed_in": "r²SCAN", "before_relaxation": {"source": "a calculated one from the Alexandria database", "space_group": "P4/nmm", "origin_choice": 2, "cell": {"a": 4.142, "c": 9.633}, "sites": [["Zr", "2c", 0.25, 0.25, 0.2563], ["Pt", "2a", 0.75, 0.25, 0], ["Pt", "2c", 0.25, 0.25, 0.6235], ["Si", "2b", 0.75, 0.25, 0.5], ["Si", "2c", 0.25, 0.25, 0.8654]]}}, "notes_on_the_results": {"notes": ["Another structure of this formula, one built by analogy with a form of ZrNi₂Si₂, in space group I4/mmm, lies 87 meV per atom above the crystal.", "No lower state came from starting with parallel or opposed spins."]}, "run_times": {"relaxation_and_ground_state": ["The learned potential PET-MAD, first guess at the structure, which DFT may not use (10 atoms): 15 s on 4 vCPUs (AMD EPYC).", "r²SCAN single point, 10 runs: from 5 s (10 atoms, 196 k-points, light settings) to 41 s (20 atoms, 98 k-points, spin-polarised, light settings) on 4 vCPUs, summing to 2.0 min.", "r²SCAN single point, 2 runs (20 atoms, spin-polarised, light settings): 8 s (100 k-points) and 15 s (128 k-points) on 16 vCPUs (AMD EPYC).", "r²SCAN relaxation (10 atoms, 256 k-points, 8 steps): 7 s on 16 vCPUs (AMD EPYC).", "r²SCAN single point with band energies (10 atoms, 294 k-points, bands at 149 k-points): 6 s on 16 vCPUs (AMD EPYC).", "r²SCAN single point with density of states (10 atoms, 128 k-points, 1,024-point k-mesh for the density of states): 11 s on 4 vCPUs (AMD EPYC).", "r²SCAN+SOC single point with density of states (10 atoms, 128 k-points, 1,024-point k-mesh for the density of states): 22 s on 16 vCPUs (Intel Xeon).", "Together these used 25 vCPU-minutes."]}}